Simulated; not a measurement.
{"formula": "Ba2B4Se13", "space_group": "P2_1/c", "property": "point defect", "of": {"defect": "N on Se's site", "site": ["Se", "4e", 0.0864, 0.1153, 0.4878]}, "method": {"name": "HSE06 supercell at one k-point, with the atoms held where r²SCAN left them after a search in PBEsol, and corrected for its size", "program": "VASP 6.6.1, with our DFT code for the band gap and the permittivities, and pydefect 0.10.1 for the correction", "known_error": "Only two deep acceptors' levels were checked, which were 0.06 and 0.13 eV deeper than measured; it binds localised holes less deeply than our study in r²SCAN, by up to 2 eV in the widest gaps."}, "notes": ["Charges from +1 to −1 were calculated, in a supercell of 76 atoms whose images lie 11.8 Å apart. There, at one mean-value k-point, away from Γ, VASP relaxed eleven defect structures with PBEsol, and then, with r²SCAN, the best at each charge that the defect held. A relaxation stops, often at its first step in the second functional, once it is predicted to gain under 4 meV more in the first or 8 meV in the second, and that gain is counted. One that runs out of steps may have up to 50 meV left. The size correction (after Kumagai and Oba) uses a static permittivity of 8.4 to 11.1 by axis. Of three sites it is on the one that is lowest at a charge of −1, by 0.69 and 0.89 eV in PBEsol. Its other charges were started only there, and on another site its levels may differ. Of the 13 sites that Se has, only three were calculated.", "Only the nearest neighbours are listed, so longer bonds may be left out.", "The remaining notes are on the crystal's structure and ground state.", "The gap in r²SCAN is typically 20 to 30% too narrow, by our tests."], "caution": "Some of these results are doubtful; see the notes after them.", "structure": {"cell": {"a": 12.89, "b": 11.791, "c": 13.103, "beta": 103.54}, "sites": [["Ba", "4e", 0.1028, 0.1008, 0.2197], ["Ba", "4e", 0.3624, 0.5909, 0.1081], ["B", "4e", 0.0299, 0.726, 0.0876], ["B", "4e", 0.2167, 0.2204, 0.52], ["B", "4e", 0.2368, 0.7314, 0.2948], ["B", "4e", 0.4842, 0.7269, 0.3993], ["Se", "4e", 0.0395, 0.1501, 0.8381], ["Se", "4e", 0.0864, 0.1153, 0.4878], ["Se", "4e", 0.1026, 0.6823, 0.4905], ["Se", "4e", 0.1323, 0.6254, 0.1951], ["Se", "4e", 0.1655, 0.6734, 0.8915], ["Se", "4e", 0.1849, 0.1131, 0.9844], ["Se", "4e", 0.2821, 0.2061, 0.6777], ["Se", "4e", 0.2976, 0.6422, 0.7144], ["Se", "4e", 0.3107, 0.1433, 0.433], ["Se", "4e", 0.3543, 0.621, 0.3706], ["Se", "4e", 0.419, 0.1545, 0.1857], ["Se", "4e", 0.4415, 0.6087, 0.8637], ["Se", "4e", 0.4552, 0.2255, 0.9426]], "relaxed_in": "r²SCAN", "starting_structure": "a measured one from the Crystallography Open Database"}, "values": {"host_band_gap_eV": 2.25, "stable_charges": [1, 0, -1], "transition_levels": [{"charges": "+1/0", "above_valence_band_eV": 0.58, "below_conduction_band_eV": 1.67}, {"charges": "0/-1", "above_valence_band_eV": 0.73, "below_conduction_band_eV": 1.52}]}, "ground_state": {"method": "r²SCAN", "program": "our DFT code", "energy_above_hull_meV_per_atom": 0, "magnetic_order": "none"}, "notes_on_the_results": {"notes": ["VASP then ran HSE06 on four of the defect's structures and on the perfect cell, with the atoms held. Those are the states that were stable in r²SCAN or might become so, and the hybrid hasn't tested any other charge. The valence-band top is the perfect cell's highest level, moved by r²SCAN's step from its k-point to the true top, and the gap of 2.2 eV is HSE06's by our DFT code.", "As the Fermi level rises through the gap, the defect's charge goes from +1 to 0, then −1. (+1/0) lies 0.58 eV above the valence-band top and 1.67 eV below the conduction-band bottom. (0/−1) lies 0.73 eV above the valence-band top and 1.52 eV below the conduction-band bottom.", "Counting from the valence-band top, the study from r²SCAN's energies, in the same gap, has (+1/0) unsettled at 0.38 eV; (0/−1) at 0.95 eV. That study's energy at a charge of 0 isn't plain r²SCAN's, whose self-interaction tends to spread a carrier. The trapped hole's energy is taken from its orbital, as calculated in the same structure without that carrier.", "At a charge of −1, it has 2 B at 1.36 to 1.42 Å, where Se had 2 B at 2.05 Å, and lies 0.7 Å off the site, and one Ba atom has moved 1.0 Å off its site. At a charge of 0, with one unpaired electron and 67% of the atoms' spin on two Se, it has 2 B at 1.37 to 1.39 Å, where Se had 2 B at 2.05 Å, and lies 0.6 Å off the site, and one B atom has moved 0.8 Å towards the defect's site. At a charge of +1, it has 2 B at 1.36 to 1.43 Å, where Se had 2 B at 2.05 Å, and lies 0.6 Å off the site, and one Se atom has moved 1.2 Å off its site.", "With self-interaction taken out, the study in r²SCAN traps a hole 0.95 eV from the valence-band top, at a charge of 0. Methods can differ by half an eV or more on such a carrier, even on one structure.", "The charge 0 is stable by only 0.08 eV, which is within this method's error, so it may not be stable at all."]}, "run_times": {"this_property": ["Our DFT code, r²SCAN single point (76 atoms, 6 k-points): 21 s on 16 vCPUs (AMD EPYC).", "Our DFT code, HSE06 single point with band energies (76 atoms, 2 k-points, bands at 1 k-point): 45 min on 32 vCPUs (AMD EPYC).", "Our DFT code, r²SCAN single point with band energies (76 atoms, 12 k-points, bands at 4 k-points): 39 s on 16 vCPUs (AMD EPYC).", "Our DFT code, r²SCAN DFPT Γ-point phonons, permittivity and Born charges with their ground state (76 atoms, 8 k-points, further k-points of its own for the field's response): 32 min on 16 vCPUs (AMD EPYC).", "pydefect, finite-size charge corrections, 32 runs: 2 to 7 s each on 4 vCPUs, summing to 95 s.", "Its runs, timed or not, include those on the perfect crystal, and the semilocal search for the defect's structures."]}}